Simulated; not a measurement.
{"material": "amorphous In₇₅Zn₁₉Sn₆ oxide", "nominal_atomic_percent": {"In": 30.8, "O": 58.93, "Sn": 2.46, "Zn": 7.8}, "how_its_cells_were_made": "The learned potential PET-MAD-S 1.6 cooled 6 melts of about 97 atoms (starting temperature 3200 to 3600 K) at 75 to 650 K/ps, with its pressure corrected to DFT's, to 45% of their starting temperature, and then to 300 K in a few ps. VASP, in r²SCAN+rVV10 without spin, then relaxed each glass's atoms and volume at 0 K. Springs kept the hot anions from pairing. So fast a quench leaves more disorder than a real glass has, and the composition may really crystallise or unmix.", "cells": 6, "density": {"method": "The volume that VASP's r²SCAN+rVV10 gave after the learned potential's quench.", "known_error": "It was 4% from the measured density (root mean square) in 45 oxide glasses and dense films.", "g_per_cm3": 6.71}, "thermal_conductivity": {"method": "Calculated by the harmonic theory of Allen and Feldman, in r²SCAN+rVV10 without spin, by our plane-wave PAW DFT code. That relaxed each cell's atoms again at its volume, to 0.003 eV/Å, and found its force constants by perturbation theory, at 500 eV and Γ. They were interpolated to 4×4×4 wavevectors, with the long-ranged forces of the Born charges. A mode's diffusivity sums its couplings to the others by the heat flux, and we gave that sum's delta function a Gaussian's standard deviation of 0.98 to 1 meV, which is four spacings of the lower half of the modes. The modes have Bose–Einstein statistics, and the structure is frozen at every temperature. Anharmonicity, the long free paths of sound waves, any electrons' heat and a film's interfaces are left out.", "known_error": "It usually reads low, and it failed its check on films. For about 55 bulk oxide glasses at room temperature, it gave a median 0.8 of the measured value, and 0.65 to 1.1 for eight in ten. About a quarter of those were measured as diffusivities, which we multiplied by our own heat capacities. For 19 oxide and nitride films the median was 0.8 too, but that range was 0.5 to 1.6, and it predicted the changes between one laboratory's films no better than assuming none. In–Zn and In–Ga–Zn oxides read 0.45 to 0.75, and no oxide of Hf or Zr could be checked. Other temperatures are nearly unchecked, and the cold values can be much lower still, as Si₃N₄'s was at 100 K.", "numerical_tests": "In tests on three to fourteen oxide cells each, other k-points, a higher cutoff or HSE06 moved the value at 300 K by under 2%. Twice the atoms moved Al₂O₃'s by 2%, and SiO₂'s by −1 ± 8%. VASP's force constants, with our own sum, agreed within 3% in two cells.", "at_300_k_w_per_m_k": 0.799, "its_standard_error_over_the_cells": 0.01, "by_cell_at_300_k_w_per_m_k": {"1": 0.789, "2": 0.817, "3": 0.74, "4": 0.804, "5": 0.797, "6": 0.848}, "thermal_diffusivity_at_300_k_mm2_per_s": 0.316, "by_temperature_w_per_m_k": {"100 K": 0.457, "150 K": 0.596, "200 K": 0.691, "250 K": 0.755, "300 K": 0.799, "400 K": 0.851, "500 K": 0.879, "600 K": 0.896}}, "minimum_thermal_conductivity": {"method": "Cahill and Pohl's formula, for comparison, with the speeds of sound from Voigt's averages of VASP's r²SCAN+rVV10 elastic constants. For those a learned potential proposed how the ions follow a strain.", "known_error": "For about 75 oxides and nitrides, the value at 300 K was a median 1.0 times the measured one, and 0.7 to 1.6 for eight in ten. Such cells' Young's moduli average about a fifth under the measured ones, so the speeds are probably a tenth low.", "longitudinal_and_transverse_speeds_km_per_s": [5.0, 2.48], "at_300_k_w_per_m_k": 0.9, "at_high_temperature_w_per_m_k": 1.0}, "thermodynamics": {"method": "Our harmonic sums over the same r²SCAN+rVV10 modes of our DFT code, at constant volume.", "known_error": "They weren't checked against measurements. They leave out anharmonicity, expansion, the glass transition and the configurational entropy.", "heat_capacity_j_per_g_k": {"100 K": 0.173, "150 K": 0.249, "200 K": 0.307, "250 K": 0.348, "300 K": 0.377, "400 K": 0.412, "500 K": 0.432, "600 K": 0.443}, "vibrational_entropy_at_300_k_j_per_k_and_mole_of_atoms": 22.5, "zero_point_energy_mev_per_atom": 59.7}, "vibrations": {"method": "Our sums over the same harmonic r²SCAN+rVV10 modes and Allen–Feldman diffusivities of our DFT code, with the cells pooled. A participation ratio is 1 where all atoms share a mode's energy equally.", "known_error": "They weren't checked against measurements. In four cells of various glasses, VASP's wavenumbers agreed within about 5 cm⁻¹ (root mean square). So small a cell describes the lowest band poorly, and overstates a localised mode's participation ratio.", "columns": ["per cent of the modes", "their mean diffusivity in mm²/s", "per cent of the conductivity at 300 K", "their mean participation ratio at Γ", "per cent of the infrared intensity at Γ, by the Born charges of every cell"], "by_wavenumber_per_cm": {"0 to 50": [1.9, 0.878, 6.7, 0.21, 0.2], "50 to 100": [9.9, 0.463, 18.0, 0.29, 1.4], "100 to 150": [13.0, 0.402, 20.1, 0.32, 2.2], "150 to 200": [10.0, 0.376, 14.1, 0.35, 4.7], "200 to 250": [8.9, 0.262, 8.4, 0.36, 5.0], "250 to 300": [6.7, 0.177, 4.1, 0.3, 10.0], "300 to 350": [6.7, 0.214, 4.7, 0.27, 13.5], "350 to 400": [6.6, 0.252, 5.1, 0.26, 18.7], "400 to 450": [6.9, 0.269, 5.2, 0.27, 14.8], "450 to 500": [7.5, 0.268, 5.3, 0.29, 12.6], "500 to 550": [7.0, 0.244, 4.1, 0.27, 6.9], "550 to 600": [6.2, 0.2, 2.7, 0.21, 4.6], "600 to 650": [4.6, 0.137, 1.2, 0.15, 2.5], "650 to 700": [3.4, 0.058, 0.4, 0.06, 2.1], "700 to 750": [0.8, 0.032, 0.0, 0.03, 0.8]}}, "dielectric_response": {"method": "Perturbation theory in r²SCAN+rVV10 by our DFT code, on a shifted 2×2×2 mesh, with the ions' part from the harmonic modes at Γ. One soft mode can dominate that part in a cell, so these are medians over every cell.", "known_error": "These weren't themselves checked against measurements. In 356 oxide cells both constants were a median 2% above those of a method in VASP, whose static constant erred by about 25% against measured oxides. That one was 1.6 to 1.8 times too high for five of nine films with much La or Zr, and only 0.4 to 0.6 of the four highest measured constants, those of Nb₂O₅, SrTa₂O₆, LaLuO₃ and a bismuth borate.", "electronic_dielectric_constant": 4.53, "static_dielectric_constant": 14.9, "mean_born_charges_e": {"In": 3.26, "O": -2.15, "Sn": 3.94, "Zn": 2.14}}, "notes_on_the_results": {"remarks": ["3 of the 6 melts showed Bragg peaks at first, and ended amorphous only when cooled again, faster."]}, "run_times": ["r²SCAN+rVV10 relaxation, perturbation theory with a field and Allen–Feldman sums in our DFT code, 6 runs (97 to 98 atoms): 533 to 706 s each on 16 vCPUs (AMD EPYC)."]}